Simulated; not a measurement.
{"material": "amorphous Si₄₆Te₅₄", "family": "selector and phase-change alloys", "design": {"base": "Te", "second": "Si", "second_percent": 46, "third": null, "third_percent": 0, "fourth": null, "fourth_percent": 0}, "nominal_atomic_percent": {"Si": 46.0, "Te": 54.0}, "method": "One cell of this glass, which learned potentials quenched from the melt and DFT then relaxed. One cell's values scatter about the glass's. The melts were cooled under a load, which was chosen to bring six trial glasses near their measured densities. So fast a quench leaves more disorder than a real glass has, and the composition may really crystallise or unmix. VASP then calculated the cells in r²SCAN+rVV10 at one k-point, without spin. A learned potential proposes how the ions follow a strain or a field, and directions in which it slides are pinned. That can leave one cell's modulus a fifth too high. The moduli are Voigt's averages, an upper bound. Neighbours are counted within 0.4 Å of the sum of their covalent radii but not across four-membered rings, and their means are over the atoms. The mean bond length averages each kind of bond's median. The formation energy is from the elements' crystals and molecules, with no correction. The electrons' responses are plain r²SCAN's. The spectrum is of independent electrons on a finer mesh, with the empty bands raised by HSE06's shift. Tauc's line is fitted where α is 100,000 to 400,000 per cm. The index is at 1550 nm, from that spectrum alone. The index leaves out the defects' absorption, below the Tauc gap or under 0.25 eV in r²SCAN. A nearly gapless cell's index can be a fifth from the others'.", "check_against_measurements": {"summary": "Against measurements on chalcogenide films and glasses, this method's mean error, and its root-mean-square error in a change, were: density 3% low and 4% (32 cases, and 1 with no value); Young's modulus 14% low and 20% (32 cases); index 7% high and 11% (18 cases); dielectric constant κ 4% high and 24% (8 cases, and 2 with no value); Tauc gap 22% low and 29% (27 cases). Over amorphous materials of all sorts, they were 1% high and 2% for 50 bond lengths, and 1% high and 13% for 53 coordination numbers. Between like materials the Tauc gap did no better than predicting no change. There were too few cases to judge dielectric constant κ. No formation energy or thermal conductivity was compared.", "properties": {"density": {"bar": "met", "least_change_taken_as_resolved": "10%"}, "Young's modulus": {"bar": "missed, with an error in a change of 20%, against a bar of 13% and 44% for predicting no change", "least_change_taken_as_resolved": "22%"}, "refractive index": {"bar": "missed, with an error in a change of 11%, against a bar of 3.5% and 22% for predicting no change", "least_change_taken_as_resolved": "13%"}, "mean bond length": {"bar": "missed, with an error in a change of 2.7% among films, against a bar of 2% and 22% for predicting no change", "least_change_taken_as_resolved": "4%"}, "mean coordination number": {"bar": "missed, with an error in a change of 13% (15% among films), against a bar of 10% and 69% for predicting no change", "least_change_taken_as_resolved": "17%"}}, "failed": {"Tauc gap, between like materials": "an error in a change of 29%, against a bar of 9% and 24% for predicting no change"}}, "atoms_in_the_cell": {"Si": 46, "Te": 54}, "density_g_per_cm3": 4.131, "youngs_modulus_gpa": 23.221, "mean_coordination": 2.92, "mean_bond_length_angstrom": 2.493, "formation_energy_ev_per_atom": 0.047, "bulk_modulus_gpa": 15.939, "shear_modulus_gpa": 9.235, "failures": [], "structure_from_the_learned_potential": {"cubic_cell_side_angstrom": 14.807, "positions_angstrom": {"Si": [[0.828, 6.149, 4.363], [7.532, 9.756, 4.203], [12.182, 0.355, 10.629], [6.799, 10.43, 7.846], [8.826, 13.587, 11.766], [8.026, 2.018, 4.99], [13.364, 11.412, 4.839], [13.268, 10.009, 8.422], [8.919, 13.214, 9.417], [4.626, 7.195, 4.278], [5.553, 9.695, 11.607], [5.075, 9.564, 13.878], [5.786, 8.264, 7.936], [0.427, 0.862, 13.865], [14.563, 3.082, 4.549], [8.97, 1.148, 12.109], [1.181, 6.926, 11.176], [14.204, 7.839, 5.149], [13.919, 14.652, 4.637], [6.276, 1.275, 8.743], [5.417, 11.994, 11.196], [8.549, 9.459, 0.66], [13.627, 6.787, 10.785], [8.412, 1.707, 14.312], [12.566, 13.525, 12.324], [1.699, 3.493, 11.964], [7.096, 6.581, 6.84], [5.655, 12.179, 8.879], [4.4, 12.101, 5.54], [3.978, 0.969, 13.283], [7.549, 4.556, 3.482], [6.851, 2.791, 6.989], [4.404, 10.472, 2.219], [7.16, 13.607, 5.917], [4.73, 8.128, 10.059], [1.06, 1.254, 11.611], [6.01, 5.506, 5.083], [8.219, 5.632, 1.495], [0.23, 4.705, 13.362], [5.834, 8.706, 2.974], [7.086, 7.697, 1.266], [7.026, 13.935, 8.235], [6.896, 10.999, 14.59], [6.878, 12.817, 12.892], [6.645, 11.319, 5.694], [3.155, 0.233, 11.211]], "Te": [[2.946, 10.315, 0.167], [11.122, 2.367, 11.672], [7.983, 9.152, 12.072], [12.168, 6.319, 5.282], [11.292, 7.063, 7.789], [2.721, 6.529, 2.739], [10.994, 14.379, 8.531], [9.099, 10.728, 8.861], [2.318, 8.988, 10.281], [8.276, 4.677, 8.05], [6.168, 0.134, 14.328], [1.621, 6.802, 13.657], [7.902, 6.782, 10.536], [9.24, 14.623, 4.98], [9.52, 10.438, 2.808], [3.795, 8.413, 6.325], [9.671, 0.504, 1.111], [11.646, 10.675, 6.543], [2.438, 14.557, 0.083], [3.719, 1.332, 8.987], [13.078, 5.26, 8.866], [1.148, 4.42, 6.156], [4.638, 3.703, 6.195], [10.572, 12.055, 12.742], [6.137, 12.256, 1.877], [12.739, 1.8, 5.78], [5.256, 5.781, 10.761], [8.786, 7.928, 5.52], [14.054, 9.55, 3.287], [6.976, 2.234, 10.96], [10.637, 6.363, 1.646], [3.817, 3.474, 13.386], [10.484, 8.19, 14.378], [9.756, 3.789, 4.496], [2.692, 11.249, 3.88], [2.989, 12.541, 11.491], [0.044, 3.026, 0.392], [5.379, 7.099, 14.363], [12.372, 13.162, 3.308], [14.437, 12.146, 9.21], [0.909, 1.135, 3.407], [0.267, 12.868, 6.04], [0.331, 8.711, 7.313], [4.986, 14.521, 4.972], [13.918, 4.953, 2.902], [13.117, 14.495, 14.562], [3.355, 12.053, 7.861], [6.518, 2.307, 2.971], [14.485, 12.001, 11.977], [2.133, 4.921, 9.921], [12.372, 8.977, 10.636], [7.643, 4.174, 14.238], [14.339, 1.223, 9.59], [12.73, 5.597, 12.831]]}}, "structure_relaxed_by_dft": {"cubic_cell_side_angstrom": 14.871, "positions_angstrom": {"Si": [[0.835, 6.219, 4.412], [7.515, 9.779, 4.229], [12.263, 0.318, 10.674], [6.866, 10.472, 7.877], [8.846, 13.69, 11.81], [8.01, 2.035, 5.05], [13.383, 11.441, 4.926], [13.288, 10.046, 8.521], [8.951, 13.319, 9.469], [4.669, 7.247, 4.329], [5.557, 9.715, 11.647], [5.068, 9.584, 13.917], [5.879, 8.301, 7.98], [0.477, 0.871, 13.87], [14.7, 3.078, 4.552], [8.989, 1.157, 12.172], [1.17, 6.94, 11.13], [14.202, 7.874, 5.156], [14.052, 14.709, 4.669], [6.319, 1.27, 8.794], [5.436, 12.008, 11.216], [8.528, 9.578, 0.648], [13.665, 6.783, 10.792], [8.488, 1.695, 14.39], [12.656, 13.576, 12.371], [1.773, 3.498, 11.984], [7.154, 6.625, 6.829], [5.697, 12.21, 8.913], [4.437, 12.128, 5.572], [4.001, 0.948, 13.293], [7.59, 4.625, 3.492], [6.855, 2.817, 7.053], [4.417, 10.457, 2.227], [7.181, 13.64, 5.961], [4.772, 8.156, 10.07], [1.1, 1.276, 11.623], [6.054, 5.549, 5.088], [8.273, 5.72, 1.51], [0.327, 4.699, 13.4], [5.855, 8.719, 2.971], [7.112, 7.761, 1.24], [7.061, 13.992, 8.273], [6.856, 11.08, 14.62], [6.901, 12.863, 12.897], [6.673, 11.354, 5.722], [3.196, 0.241, 11.215]], "Te": [[2.933, 10.282, 0.185], [11.186, 2.298, 11.784], [7.96, 9.081, 12.195], [12.211, 6.302, 5.315], [11.298, 7.081, 7.79], [2.742, 6.612, 2.81], [10.98, 14.574, 8.576], [9.122, 10.8, 9.002], [2.338, 8.989, 10.221], [8.359, 4.699, 8.006], [6.199, 0.115, 14.317], [1.667, 6.841, 13.612], [7.937, 6.788, 10.548], [9.232, 14.698, 5.004], [9.444, 10.58, 2.819], [3.849, 8.45, 6.403], [9.561, 0.335, 1.137], [11.647, 10.785, 6.661], [2.48, 14.603, 0.05], [3.761, 1.305, 8.979], [12.818, 5.172, 9.037], [1.07, 4.474, 6.22], [4.67, 3.8, 6.281], [10.611, 12.171, 12.761], [6.028, 12.347, 1.822], [12.862, 1.806, 5.75], [5.29, 5.788, 10.738], [8.83, 7.939, 5.441], [14.067, 9.622, 3.325], [7.004, 2.262, 11.013], [10.662, 6.56, 1.717], [3.869, 3.456, 13.435], [10.615, 8.429, 14.556], [9.764, 3.77, 4.489], [2.725, 11.259, 3.92], [3.02, 12.619, 11.52], [0.18, 3.022, 0.38], [5.384, 7.119, 14.443], [12.505, 13.209, 3.342], [14.499, 12.143, 9.374], [1.013, 1.109, 3.475], [0.256, 12.91, 6.109], [0.241, 8.712, 7.347], [5.01, 14.558, 4.997], [14.085, 4.936, 2.901], [13.175, 14.674, 14.558], [3.384, 12.118, 7.898], [6.501, 2.39, 3.005], [14.525, 11.971, 12.15], [2.17, 4.921, 9.923], [12.382, 8.982, 10.697], [7.877, 4.218, 14.28], [14.379, 1.306, 9.653], [12.888, 5.566, 12.892]]}}, "run_times": ["melt and quench on a learned NEP in LAMMPS, and an anneal on PET-MAD-S 1.6, 6 runs (100 atoms): 651 to 715 s each on 4 vCPUs (Intel Xeon).", "r²SCAN+rVV10 relaxation in VASP, 6 runs (100 atoms): 389 to 1,992 s each on 16 vCPUs (AMD EPYC, Intel Xeon).", "r²SCAN response to a field in VASP, 4 runs (100 atoms): 1,094 to 2,635 s each on 16 vCPUs (AMD EPYC, Intel Xeon).", "r²SCAN+rVV10 force constants in VASP, 4 runs (100 atoms): 383 to 537 s each on 16 vCPUs (AMD EPYC, Intel Xeon).", "r²SCAN+rVV10 elastic constants in VASP, 6 runs (100 atoms): 752 to 1,426 s each on 16 vCPUs (AMD EPYC, Intel Xeon).", "HSE06 levels in VASP, 4 runs (100 atoms): 165 to 295 s each on 16 vCPUs (AMD EPYC, Intel Xeon).", "r²SCAN optical spectrum in VASP, 4 runs (100 atoms): 347 to 749 s each on 16 vCPUs (AMD EPYC, Intel Xeon)."]}